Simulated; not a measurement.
{"formula": "K3Nd2HoO6", "space_group": "C2/m", "property": "refractive index and optical absorption", "method": {"name": "r²SCAN by independent particles, moved to HSE06's gap, without excitons, local fields, phonons or spin–orbit coupling", "program": "our DFT code", "known_error": "We have no test with 4f electrons held in the core, and in our tests on 54 other crystals with direct gaps over 1.2 eV, it missed the refractive index measured below the gap by 3% on average."}, "notes": ["The 4f electrons of Nd and Ho are held in the core, so every transition from or to them is missing, and the real crystal can absorb light below these onsets.", "Coordinates of k are in the reciprocal axes of the conventional cell.", "The remaining notes are on the crystal's structure and ground state.", "Nd and Ho are calculated as trivalent, with their 4f electrons held in the core, so those moments and levels are left out. Their PAW files are pslibrary's, regenerated with an added f projector that was set by agreement with VASP.", "The gap in r²SCAN is usually too narrow, but the 4f levels that are left out, above all Pr's and Tb's, can really lie inside a wide gap, and make the real one narrower still."], "structure": {"cell": {"a": 6.165, "b": 10.681, "c": 6.555, "beta": 108.25}, "sites": [["K", "2a", 0, 0, 0], ["K", "4g", 0, 0.3358, 0], ["Nd", "4h", 0, 0.1668, 0.5], ["Ho", "2d", 0, 0.5, 0.5], ["O", "4i", 0.2426, 0, 0.6899], ["O", "8j", 0.2237, 0.3397, 0.6905]], "relaxed_in": "r²SCAN", "starting_structure": "a calculated one from the Alexandria database"}, "values": {"refractive_index_at_long_wavelengths": 1.83, "electronic_permittivity": 3.34, "refractive_index_at_589_nm": 1.86, "refractive_index_at_589_nm_by_polarisation": {"perpendicular to the ab plane": 1.8, "along a": 1.89, "along b": 1.89}, "birefringence_at_long_wavelengths": 0.085, "birefringence_at_589_nm": 0.092, "abbe_number": 38, "onset_of_direct_absorption_at_1_per_μm_eV": 5.35, "onset_above_band_gap_eV": 0.11, "onset_of_direct_absorption_at_10_per_μm_eV": 5.58, "direct_absorption_at_589_nm_per_μm": 0, "efficiency_of_an_ideal_solar_cell_0.5_μm_thick_by_direct_absorption_percent": 0.0}, "ground_state": {"method": "r²SCAN", "program": "our DFT code", "energy_above_hull_meV_per_atom": 7, "magnetic_order_without_4f_moments": "none"}, "notes_on_the_results": {"notes": ["Every transition is moved up by 1.03 eV, which makes the least direct gap 5.33 eV, as in HSE06. The band gap in HSE06 is 5.24 eV, and without phonons nothing is absorbed between the two.", "The transition across r²SCAN's least direct gap, at the zone-boundary point k = (0.5, 0.5, −0.5), is weak: its Kane energy 2|p|²/m is 0.81 eV, as a mean over polarisations. That is summed over the 2 transitions within about 0.03 eV of the lowest. The first transition at that point whose mean Kane energy is 1 eV or more lies 2.53 eV higher.", "The polarisations' onsets lie close together: their spread, from where one reaches 1 per μm to where all do, is 0.05 eV.", "Up to 12 eV, the mean ε₂, smoothed by 0.1 eV, has peaks of 2.8 at 6.7 eV, 3.7 at 8.0 eV, 4.3 at 10.5 eV and 3.7 at 11.6 eV.", "The onsets share the error of HSE06's gap. In our tests on crystals other than halides to which it gave 4 to 6 eV, HSE06 missed 14 measured band gaps by 0.4 eV on average, nearly always too narrow, and 28 edges of absorption by as much, either way."]}, "run_times": {"this_property": ["Our DFT code, HSE06 single point with band energies (12 atoms, 3×3×3 k-mesh, bands at 7 k-points): 65 s on 16 vCPUs (Intel Xeon).", "Our DFT code, r²SCAN single point with independent-particle optics, 2 runs (12 atoms, 100 k-points): 26 s (1 k-point for the optics, 39 empty bands) and 20 min (57 empty bands, k·p interpolation between the k-points) on 4 vCPUs (Intel Xeon).", "Together these used 97 vCPU-minutes."]}}